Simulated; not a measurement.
{"formula": "NaNiO2", "space_group": "C2/m", "property": "relaxed structure and ground state", "method": {"name": "r²SCAN", "program": "VASP 6.6.1", "in_general": "The crystal is relaxed with density functional theory in VASP, a plane-wave PAW code, using r²SCAN, a meta-GGA functional, with spin. DFT starts from a learned potential's guess (PET-MAD or PET-OMat) where that lies near the starting structure, and from the starting structure too where the guess goes far. A few collinear magnetic orders are tried wherever a moment survives, and the relaxation keeps the starting symmetry unless such an order lowers it. All this is at 0 K, for perfectly ordered crystals, without zero-point energy, spin–orbit coupling, a Hubbard U or long-range dispersion forces. VASP gives the energies, forces and stresses, and our own optimiser moves the atoms and the cell, with the stress corrected for the finite cutoff."}, "caution": "Some of these results are doubtful; see the notes after them.", "structure": {"cell": {"a": 5.332, "b": 2.826, "c": 5.544, "beta": 110.92}, "sites": [["Na", "2a", 0, 0, 0], ["Ni", "2d", 0, 0.5, 0.5], ["O", "4i", 0.2142, 0, 0.6971]], "relaxed_in": "r²SCAN", "starting_structure": "a measured one from the Crystallography Open Database", "before_relaxation": {"space_group": "C2/m", "cell": {"a": 5.33, "b": 2.86, "c": 5.59, "beta": 110.5}, "sites": [["Na", "2a", 0, 0, 0], ["Ni", "2d", 0, 0.5, 0.5], ["O", "4i", 0.222, 0, 0.705]]}}, "values": {"volume_Å3_per_atom": 9.75, "density_g_per_cm3": 4.84, "formation_energy_eV_per_atom": -1.42, "cohesive_energy_eV_per_atom": 4.25, "band_gap_eV": 0.2, "least_direct_gap_eV": 0.63, "magnetic_order": "ferromagnetic", "net_spin_moment_μB_per_formula_unit": 1.0, "largest_atomic_spin_moment_μB": 0.84}, "measured": ["Measured at an unlisted temperature: a = 5.330 Å, b = 2.860 Å, c = 5.590 Å and β = 110.50° (Dyer et al., Journal of the American Chemical Society 76, 1499, 1954; COD 4124638). The relaxed volume is 2.2% smaller. In the measured cell, the relaxed fractional coordinates put every atom within 0.05 Å of its measured place."], "notes_on_the_results": {"notes": ["Relaxed NaNiO₂: space group C2/m, 4 atoms in the primitive cell, 9.75 Å³ per atom, 4.84 g/cm³", "Neighbours: Na has 6 O (4 at 2.30 and 2 at 2.34 Å) [NaO₆ octahedron, angles 76 to 104°]. Ni has 6 O (4 at 1.90 and 2 at 2.17 Å) [NiO₆ octahedron, uneven bonds, angles 84 to 96°]. O has 3 Ni (2 at 1.90 and 1 at 2.17 Å, the nearest two 96° apart) and 3 Na (2 at 2.30 and 1 at 2.34 Å). The shortest Na–Na distance is 2.83 Å, Ni–Ni 2.83 Å and Na–Ni 3.08 Å.", "Formation energy: −1.420 eV per atom, from bcc Na (space group Im-3m), ferromagnetic fcc Ni (space group Fm-3m) and O₂ molecules.", "Magnetism: undecided, since the lowest states are too close to rank with confidence. One has opposed spins and no net moment, and the results here are for another, which is ferromagnetic, with a net moment of 1.00 μB per formula unit (μ₀M = 0.299 T). The moments within atomic spheres, whose radii are about 0.4 of each atom's shortest bond and so grow with it, are Ni 0.84, O 0.06 μB.", "No state is clearly lower than this one, of those found from 11 collinear starts. On the structure relaxed from parallel spins, rougher runs with fewer k-points give the states these energies in meV per Ni, by the share of Ni–Ni pairs that are opposed: none at 2.83 Å, half at 3.02 Å and half at 5.41 Å, −1.1; none at 2.83 Å, none at 3.02 Å and all at 5.41 Å, 0.0; parallel, 0; half at 2.83 Å, 1/4 at 3.02 Å and 1/4 at 5.41 Å, +1.8; all at 2.83 Å, half at 3.02 Å and half at 5.41 Å, +3.0. With each relaxed and with the full k-points, the best other state lies 0.3 meV per Ni lower. That is within these runs' error, and here parallel spins are shown. The gap depends on the order: in r²SCAN and on the same k-points, the other state, with opposed spins and no net moment, has a gap that is 0.36 eV wider. In the rougher runs, an opposed order at +3.0 meV per Ni has a gap in r²SCAN that is 0.48 eV wider than parallel spins'. The list leaves out further states, from +2.8 up.", "Band gap (r²SCAN): 0.20 eV, indirect, from the zone-boundary point k = (0, 0, 0.5) to a point near k = (0, 0.29, 0.5). Both edges belong to the majority spin. The least direct gap within one spin is 0.63 eV, at a point near k = (0, 0.24, 0.5). Here k is in the reciprocal axes of the conventional cell."]}, "run_times": {"this_calculation": ["VASP, r²SCAN single point, 14 runs: from 37 s (4 atoms, 192 k-points, light settings) to 7.2 min (16 atoms, 64 k-points, spin-polarised, light settings) on 4 vCPUs (AMD EPYC), summing to 41 min.", "VASP, r²SCAN single point, 3 runs (16 atoms, spin-polarised): from 4.7 min (48 k-points, light settings) to 8.9 min (128 k-points) on 16 vCPUs (Intel Xeon), summing to 19 min.", "The learned potential PET-OMat, finite-difference Hessian to precondition DFT's relaxation, 2 runs: 8 s (4 atoms) and 11 s (16 atoms) on 4 vCPUs (AMD EPYC).", "VASP, r²SCAN relaxation, 2 runs (spin-polarised): 2.7 min (4 atoms, 240 k-points, 3 steps) and 14 min (16 atoms, 128 k-points, 2 steps) on 16 vCPUs (Intel Xeon).", "VASP, r²SCAN single point with band energies (4 atoms, 512 k-points, bands at 847 k-points, spin-polarised): 5.7 min on 16 vCPUs (Intel Xeon).", "Together these used 14 vCPU-hours."]}}